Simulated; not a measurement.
{"formula": "PaMn2Si2C", "space_group": "P4/mmm", "property": "relaxed structure and formation energy", "method": {"name": "r²SCAN", "program": "dft", "known_error": "On compounds of Pa to Cm in our tests, with or without rVV10, it missed over 50 measured formation enthalpies by 0.07 to 0.08 eV per atom and 147 volumes by 2.2% on average. Its competing phases and elements may have used any of our builds. Put on one zero, their energies agreed within 0.13 meV per atom in nine of ten, but about one magnetic run in fifty ended in another state."}, "notes": ["A learned potential took the relaxation's first steps, and DFT finished it. No distortion of lower symmetry was looked for, except any that an order of spins or orbitals brings, so the crystal may be unstable against one.", "The values with spin–orbit coupling rest on a further run, with no atom moved and the spins started along c. All the others leave it out. With Pa to Cm we haven't tested the coupling's effect on the formation energy against measurement, and it can differ much between functionals and between programs.", "The hull is built from a list of measured and predicted phases of these elements, in the same method. Most of those were relaxed by a learned potential and then loosely by DFT, which in a few left the potential's cell as it was.", "In our tests the cohesive energies of 22 transition metals missed by 0.4 eV per atom on average, and a compound carries its elements' errors in proportion.", "In our tests the cohesive energies of Th to Cm missed by up to 1 eV per atom.", "The states at the Fermi level are averaged over about 0.1 eV.", "Our list of phases has no other structure of this formula, so none was compared.", "Few compounds of Pa have been made, so a missing competing phase is likelier than usual.", "Protactinium has no stable isotope, so this crystal is radioactive.", "DFT can miss strong correlation in the 5f bands of protactinium, so the real states at the Fermi level may be quite different.", "r²SCAN can give a metal moments that are too large, or that the real one lacks, and can choose the wrong order."], "caution": "Some of these results are doubtful; see the notes after them.", "values": {"formation_energy_eV_per_atom": -0.469, "energy_above_hull_meV_per_atom": 4, "cohesive_energy_eV_per_atom": 5.43, "band_gap_eV": 0.0, "states_at_fermi_level_per_eV_per_atom": 0.59, "unenhanced_sommerfeld_coefficient_mJ_per_K2_per_mol_of_atoms": 1.38, "density_g_per_cm3": 8.23, "volume_Å3_per_atom": 13.76, "magnetic_order": "antiferromagnetic", "kind_of_order_is_decided_in_this_method": true, "net_moment_μB_per_formula_unit": 0.0, "formation_energy_with_spin_orbit_eV_per_atom": -0.478, "band_gap_with_spin_orbit_eV": 0.0, "states_at_fermi_level_with_spin_orbit_per_eV_per_atom": 0.59, "dimensions_of_bonding": 3, "is_polar": false, "nearest_neighbours_Å": {"Mn–C": 2.0, "Si–Si": 2.32, "Pa–C": 2.58}, "neighbours": {"Pa": "2 C at 2.58 Å (180° apart), 8 Si at 3.06 Å and 8 Mn at 3.27 Å", "Mn": "2 C at 2.00 Å (180° apart), 4 Si at 2.45 Å, 4 Mn at 2.83 Å and 4 Pa at 3.27 Å", "Si": "1 Si at 2.32 Å, 4 Mn at 2.45 Å and 4 Pa at 3.06 Å [1 more Si at 2.85 Å]", "C": "4 Mn at 2.00 Å and 2 Pa at 2.58 Å [CMn₄Pa₂ octahedron]"}, "shortest_distances_of_other_pairs_Å": {"Pa–Pa": 4.0}, "lowest_mixture_of_other_formulas": [{"formula": "PaMn2Si2", "space_group": "I4/mmm", "share_of_atoms": 0.417, "formation_energy_eV_per_atom": -0.536, "structure_is_by_analogy": true}, {"formula": "PaMn2SiC", "space_group": "Cmcm", "share_of_atoms": 0.417, "formation_energy_eV_per_atom": -0.479, "structure_is_by_analogy": true}, {"formula": "SiC", "space_group": "P6_3mc", "share_of_atoms": 0.167, "formation_energy_eV_per_atom": -0.3, "structure_is_from": "the Materials Project"}], "energy_above_that_mixture_meV_per_atom": 4}, "structure": {"cell": {"a": 3.998, "c": 5.166}, "sites": [["Pa", "1a", 0, 0, 0], ["Mn", "2e", 0, 0.5, 0.5], ["Si", "2h", 0.5, 0.5, 0.2245], ["C", "1b", 0, 0, 0.5]], "relaxed_in": "r²SCAN", "before_relaxation": {"source": "a calculated one from the Alexandria database", "space_group": "P4/mmm", "cell": {"a": 3.918, "c": 5.135}, "sites": [["Pa", "1a", 0, 0, 0], ["Mn", "2e", 0, 0.5, 0.5], ["Si", "2h", 0.5, 0.5, 0.2282], ["C", "1b", 0, 0, 0.5]]}}, "notes_on_the_results": {"notes": ["The formation energy is relative to tetragonal Pa, antiferromagnetic δ-Mn (lower in r²SCAN than its usual form), diamond Si and graphite.", "In its magnetic order, a distortion strains the crystal by up to 0.3%, which is averaged out in the structure that is given."]}, "run_times": {"relaxation_and_ground_state": ["The learned potential PET-OMat, first guess at the structure, which DFT may not use (6 atoms): 8 s on 4 vCPUs (Intel Xeon).", "r²SCAN single point, 20 runs: from 8 s (6 atoms, 108 k-points, spin-polarised) to 31 s (12 atoms, 200 k-points, spin-polarised, light settings) on 4 vCPUs (Intel Xeon), summing to 5.5 min.", "r²SCAN single point, 6 runs (spin-polarised): from 12 s (24 atoms, 108 k-points, light settings) to 65 s (24 atoms, 288 k-points) on 16 vCPUs (Intel Xeon), summing to 3.3 min.", "r²SCAN relaxation, 5 runs (spin-polarised): from 11 s (12 atoms, 250 k-points, 6 steps) to 75 s (24 atoms, 147 k-points, 6 steps) on 16 vCPUs, summing to 3.3 min.", "r²SCAN relaxation (6 atoms, 490 k-points, 6 steps): 24 s on 4 vCPUs (Intel Xeon).", "r²SCAN single point with band energies (12 atoms, 576 k-points, bands at 250 k-points, spin-polarised): 91 s on 16 vCPUs (Intel Xeon).", "r²SCAN single point with density of states (12 atoms, 108 k-points, 864-point k-mesh for the density of states, spin-polarised): 23 s on 16 vCPUs (Intel Xeon).", "r²SCAN+SOC single point with density of states (12 atoms, 108 k-points, 864-point k-mesh for the density of states): 22 s on 16 vCPUs (AMD EPYC).", "Together these used 2.8 vCPU-hours."]}}